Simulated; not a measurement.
{"what": "the O 1s and Si 2p XPS lines at a defect", "defect": "interstitial H", "place": "3.2 Å into the amorphous SiO₂ from interface 2, monoclinic HfO₂(001) over amorphous SiO₂", "stack": "monoclinic HfO₂(001) on amorphous SiO₂", "series": ["XPS lines: interstitial H in a stack of monoclinic HfO₂(001) on amorphous SiO₂, by its depth at interface 2, monoclinic HfO₂(001) over amorphous SiO₂"], "model": "The clean cell has 267 atoms and is 11.5 × 11.6 Å in the plane. It repeats 13 Å of monoclinic HfO₂ and 14 Å of amorphous SiO₂, with no vacuum. The periodic stack has 13 Å of monoclinic HfO₂(001), at its own lattice, and 14 Å of amorphous SiO₂, with two abrupt interfaces and no hydrogen. The glass was melted and quenched between the crystal's faces, with springs to keep the crystal whole, on the learned potential NEP89, and then annealed on the learned potential PET-MAD, while a restraint kept the layers from polarising along the normal. This one was chosen from 8 that r²SCAN relaxed, by their energies, gaps, built-in fields and odd coordinations. r²SCAN aged it by keeping whichever of 377 local disturbances lowered it, and relaxed its atoms and its period. It is one model of many possible local structures.", "method": "XPS binding energies by ΔSCF in VASP 6.6.1, with plane waves to 420 eV and PAW potentials, in the screened hybrid HSE06, the meta-GGA r²SCAN and the GGA PBEsol, each self-consistent. A binding energy is the total energy with one core electron taken from one atom, less the ground state's, with the atoms held. The valence electrons relax about the hole. The hole is spherical and has no spin, and the other core electrons are frozen, so there are no multiplets, spin–orbit splittings, satellites or widths. The structures were relaxed beforehand in our DFT code's HSE06. The runs have the one k-point (¼, ¼, ¼). The electron leaves the cell, and the hole's periodic images are removed by this study's own solution of Komsa and Pasquarello's model, with the layers' calculated optical permittivities. That leaves a lone hole at its nearest interface, with the thick layer on each side going on for ever, and with any layer of under 8.5 Å between them as it is. No layer has free carriers. The defect has the lowest form that a search found near its site, from starts that were built by rule or proposed by learned potentials. It's named as it was built, and its bonds show what it became. Only a few of the added and near atoms have a hole. Most near ones were picked for a bond to an added atom or for the largest change of their potential in our DFT code, so they aren't typical. Each charge has the spin that a search for lower electronic states found in our DFT code, and keeps it with the hole. Of the charges that stayed at the defect, those given are up to three that HSE06 has lowest as the Fermi level crosses the gap of monoclinic HfO₂, with the one at its top, and the neutral one of a bare O vacancy. None under −4 was tried, and those over +4 only for some impurities and added protons. The defect's own images are removed by that model too, with static permittivities, and its cell is lined up with the clean stack at the far atoms. The PAW files are H, Hf_sv_GW, O and Si_GW. VASP's warning from BRMIX comes once, as a charged cell's run starts from neutral atoms' densities, and is harmless there. Where mixing didn't settle, a run went on by direct minimisation, and any error from FEXCP is that first try's.", "known_errors": "Against measurements, this study's HSE06 values (r²SCAN's at metals) were off on average by 0.32 eV (28.4%) in 55 shifts of atoms at interfaces or defects (with the right sign in 50 of the 51 of 0.3 eV or more), 0.33 eV (12.1%) in 16 shifts between layers (with the right sign in 16 of the 16 of 0.3 eV or more) and 0.42 eV (42% of a typical shift of 1 eV) in 38 lines counted from another element's or from a metal's Fermi level. Our marks are 25% with nine right signs in ten for each of the first two groups, and 0.5 eV for the third. By those, the first misses. Without GeO₂'s values, whose miss led us to change Ge's PAW file, the first group was 0.29 eV (26.6%) off, and the first misses. 49 more measured values have no calculated one. A measured peak's assignment to a bonding is itself often inferred, and some were measured on another shell, as Ga's and Ge's 3d. Of the shifts in the first two groups, O's 12 were 0.50 eV (32.1%) off; Si's 36 were 0.20 eV (10.8%) off. As a test of the frozen core, HSE06's shifts between gas molecules were set against all-electron ΔSCF in PySCF: O 1s was, on average over 15 shifts, 0.02 eV (1%) off; Si 2p was, on average over 5 shifts, 0.26 eV (12%) too large. In r²SCAN, a cell of twice the area moved six shifts in three clean stacks by up to 0.04 eV (4% of a shift of 1 eV), and a 4 × 4 mesh of k-points by up to 0.01. A shift between two layers includes this model's interface dipole. Its error can only be judged from the band offsets, which have the functional's own error too. In our DFT code's HSE06 its barrier for holes from monoclinic HfO₂ into amorphous SiO₂, as a mean over its interfaces, is 0.44 eV (43%) under the median of 2 laboratories' measurements. Over this study's defects the size checks average 0.02, 0.03 and 0.07 eV at charges 0, ±1 and ±2 (about 9, 3 and 6% of the initial-state changes), though far-reaching forms have none. At ±3 and ±4, where few have one, the correction for the defect's images averages 0.4 eV (25%). No higher charge has one, so those are the least sure. ", "conventions": "A shift is positive where the binding energy is higher, and counts from a layer's mean line in the clean stack: O 1s from that of the monoclinic HfO₂ and Si 2p from that of the amorphous SiO₂. A mean line is that of the layer's regular inner atoms, with their mean initial state and the mean screening of up to three of them. A shift's initial-state part is that of the core's Kohn–Sham level in the ground state, and its final-state part is the rest, which comes from how the hole is screened. Each binding energy is calculated as a difference from the same line in a gas, and put on an absolute scale by the measured O 1s at 539.9 eV in H₂O (as given in Huang, J. Chem. Theory Comput., 20, 7990, 2024) and Si 2p at 107.3 eV in SiH₄ (as given in Ozaki, arXiv:1607.05544, 2016). A shift uses no measured value. The valence edge of monoclinic HfO₂ is its bulk's, at the layer's middle in the clean stack, in each functional's own bands, and a crystal's includes spin–orbit coupling. Its distance from this cell's last filled level is our DFT code's, with r²SCAN's for PBEsol. A measurement from the Fermi level is higher by that level's height over the edge. An IAO charge is an atom's charge in our DFT code's intrinsic atomic orbitals, in HSE06, without the hole. Atoms keep their numbers in the clean stack. A depth counts from the plane that divides two layers, which an interface's own atoms can lie on either side of. Interface 1 is monoclinic HfO₂(001) under amorphous SiO₂. Interface 2 is monoclinic HfO₂(001) over amorphous SiO₂. Added atoms follow the last. A change is an atom's binding energy with the defect, less its own in the clean stack. Places in Å count from the defect's centre, with z across the layers. A size check is what a cell of twice the area, relaxed again, would add to a line's initial-state part, going by the potential at that atom in our DFT code's HSE06. The values don't include it.", "mean_lines_of_the_clean_stack": [{"line": "O 1s", "layer": "monoclinic HfO₂", "inner_atoms": 50, "of_which_a_hole_counts_in_the_mean": 3, "shift_eV": "the zero", "O 1s binding energy from the valence edge of monoclinic HfO₂, eV": {"HSE06": 527.41, "r²SCAN": 528.12, "PBEsol": 528.53}, "standard_deviation_of_their_initial_state_shifts_in_PBEsol_eV": 0.21, "slope_of_the_layer's_initial_state_shifts_along_z_in_PBEsol_eV_per_nm": 0.04, "part of the line that is screening by the other layers, in the continuum model, eV": 0.05}, {"line": "Si 2p", "layer": "amorphous SiO₂", "inner_atoms": 20, "of_which_a_hole_counts_in_the_mean": 3, "shift_eV": "the zero", "Si 2p binding energy from the valence edge of monoclinic HfO₂, eV": {"HSE06": 100.25, "r²SCAN": 100.96, "PBEsol": 101.05}, "standard_deviation_of_their_initial_state_shifts_in_PBEsol_eV": 0.18, "slope_of_the_layer's_initial_state_shifts_along_z_in_PBEsol_eV_per_nm": 0.07, "part of the line that is screening by the other layers, in the continuum model, eV": -0.1}, {"line": "O 1s", "layer": "amorphous SiO₂", "inner_atoms": 38, "of_which_a_hole_counts_in_the_mean": 3, "shift_eV": {"HSE06": 1.82, "r²SCAN": 1.88, "PBEsol": 1.8}, "O 1s binding energy from the valence edge of monoclinic HfO₂, eV": {"HSE06": 529.23, "r²SCAN": 530.0, "PBEsol": 530.33}, "standard_deviation_of_their_initial_state_shifts_in_PBEsol_eV": 0.17, "slope_of_the_layer's_initial_state_shifts_along_z_in_PBEsol_eV_per_nm": 0.07, "part of the line that is screening by the other layers, in the continuum model, eV": -0.1}], "the_same_atoms_in_the_clean_stack": [{"atom": "O207", "place": "0.9 Å into the amorphous SiO₂ from interface 2", "bonds_angstrom": {"Si173": 1.6, "Hf3": 2.011}, "bond_angles_degrees": [128], "iao_charge": -0.85, "O 1s shift, eV": {"HSE06": 0.13, "r²SCAN": 0.18, "PBEsol": 0.16}, "parts_of_PBEsol's_shift_eV": {"initial_state": -0.62, "final_state": 0.78}}, {"atom": "Si167", "place": "4.8 Å into the amorphous SiO₂ from interface 1", "bonds_angstrom": {"O199": 1.598, "O259": 1.605, "O221": 1.632, "O201": 1.633}, "iao_charge": 1.84, "Si 2p shift, eV": {"HSE06": -0.26, "r²SCAN": -0.27, "PBEsol": -0.25}, "parts_of_PBEsol's_shift_eV": {"initial_state": -0.2, "final_state": -0.05}}, {"atom": "O259", "place": "4.9 Å into the amorphous SiO₂ from interface 1", "bonds_angstrom": {"Si167": 1.605, "Si153": 1.616}, "bond_angles_degrees": [145], "iao_charge": -0.92, "O 1s shift, eV": {"HSE06": 1.77, "r²SCAN": 1.83, "PBEsol": 1.76}, "parts_of_PBEsol's_shift_eV": {"initial_state": 0.04, "final_state": 1.72}}], "with_the_defect": [{"charge": "+1", "net_spin_moment_mu_B": 0, "Fermi levels at which our DFT code's HSE06 has it lowest of the charges that stayed at the defect, in eV over the valence edge of monoclinic HfO₂ where that layer comes nearest, in a gap of 5.68 eV": [0.0], "place": "1.3 Å into the amorphous SiO₂ from interface 2", "new_bonds_angstrom": {"O207–H268": 0.96}, "atoms_with_a_hole": [{"atom": "O207", "which": "bonded to the added H", "place": "1.0 Å into the amorphous SiO₂ from interface 2", "bonds_angstrom": {"H268": 0.964, "Si173": 1.673, "Hf3": 2.434}, "bond_angles_degrees": [114, 119, 122], "iao_charge": -0.81, "O 1s shift, eV": {"HSE06": 3.51, "r²SCAN": 3.53, "PBEsol": 3.32}, "parts_of_PBEsol's_shift_eV": {"initial_state": 1.68, "final_state": 1.64}, "change_eV": {"HSE06": 3.38, "r²SCAN": 3.36, "PBEsol": 3.16}, "parts_of_PBEsol's_change_eV": {"initial_state": 2.31, "final_state": 0.85}, "size_check_eV": -0.02}, {"atom": "Si167", "which": "7.7 Å from the defect's centre", "place": "4.8 Å into the amorphous SiO₂ from interface 1", "bonds_angstrom": {"O199": 1.598, "O259": 1.605, "O221": 1.631, "O201": 1.635}, "iao_charge": 1.84, "Si 2p shift, eV": {"HSE06": -0.09, "r²SCAN": -0.1, "PBEsol": -0.09}, "parts_of_PBEsol's_shift_eV": {"initial_state": -0.04, "final_state": -0.05}, "change_eV": {"HSE06": 0.17, "r²SCAN": 0.17, "PBEsol": 0.16}, "parts_of_PBEsol's_change_eV": {"initial_state": 0.16, "final_state": 0.0}, "size_check_eV": 0.01}, {"atom": "O259", "which": "7.5 Å from the defect's centre", "place": "4.9 Å into the amorphous SiO₂ from interface 1", "bonds_angstrom": {"Si167": 1.605, "Si153": 1.615}, "bond_angles_degrees": [145], "iao_charge": -0.92, "O 1s shift, eV": {"HSE06": 1.93, "r²SCAN": 1.99, "PBEsol": 1.92}, "parts_of_PBEsol's_shift_eV": {"initial_state": 0.19, "final_state": 1.73}, "change_eV": {"HSE06": 0.16, "r²SCAN": 0.16, "PBEsol": 0.16}, "parts_of_PBEsol's_change_eV": {"initial_state": 0.15, "final_state": 0.01}, "size_check_eV": 0.01}], "near_atoms_angstrom": {"H268": [0.0, 0.0, 0.0], "O207": [0.82, 0.41, 0.31], "Si173": [2.27, -0.33, -0.06], "O243": [-1.55, 1.67, 1.38], "O209": [-2.17, -0.98, 1.35], "O148": [2.08, -1.53, -1.12], "Hf3": [0.55, 1.86, 2.24], "O125": [0.8, 0.05, 3.17], "O258": [2.85, -0.84, 1.39], "O131": [0.37, -2.59, 2.02], "O205": [3.18, 0.76, -0.8], "O216": [-1.37, 3.33, -0.71], "O204": [2.45, 2.06, 1.93], "Si187": [-2.15, 3.0, 0.67], "O203": [-1.62, -3.42, 0.38], "Hf7": [1.76, -1.7, 2.99], "O234": [0.29, 3.75, 1.09], "O259": [1.25, 0.22, -7.43], "Si167": [1.02, -1.36, -7.54]}, "PBEsol's initial-state changes of the near atoms' lines, with no hole, eV": {"O207 1s": 2.31, "Si173 2p": 0.95, "O243 1s": 0.49, "O209 1s": 0.39, "O148 1s": 0.64, "Hf3 4f": 0.56, "O125 1s": 0.3, "O258 1s": 0.42, "O131 1s": 0.24, "O205 1s": 0.66, "O216 1s": 0.31, "O204 1s": 0.38, "Si187 2p": 0.32, "O203 1s": 0.24, "Hf7 4f": 0.25, "O234 1s": 0.27}}, {"charge": "−1", "net_spin_moment_mu_B": 0, "place": "4.7 Å into the amorphous SiO₂ from interface 1", "new_bonds_angstrom": {"Si167–H268": 1.48}, "atoms_with_a_hole": [{"atom": "O207", "which": "8.1 Å from the defect's centre", "place": "0.9 Å into the amorphous SiO₂ from interface 2", "bonds_angstrom": {"Si173": 1.602, "Hf3": 2.003}, "bond_angles_degrees": [129], "iao_charge": -0.85, "O 1s shift, eV": {"HSE06": -0.13, "r²SCAN": -0.08, "PBEsol": -0.09}, "parts_of_PBEsol's_shift_eV": {"initial_state": -0.87, "final_state": 0.78}, "change_eV": {"HSE06": -0.26, "r²SCAN": -0.25, "PBEsol": -0.25}, "parts_of_PBEsol's_change_eV": {"initial_state": -0.24, "final_state": -0.01}, "size_check_eV": -0.03}, {"atom": "Si167", "which": "bonded to the added H", "place": "4.7 Å into the amorphous SiO₂ from interface 1", "bonds_angstrom": {"H268": 1.48, "O199": 1.674, "O201": 1.702, "O221": 1.754, "O259": 1.756}, "iao_charge": 1.54, "Si 2p shift, eV": {"HSE06": -2.51, "r²SCAN": -2.48, "PBEsol": -2.39}, "parts_of_PBEsol's_shift_eV": {"initial_state": -2.06, "final_state": -0.33}, "change_eV": {"HSE06": -2.24, "r²SCAN": -2.21, "PBEsol": -2.13}, "parts_of_PBEsol's_change_eV": {"initial_state": -1.87, "final_state": -0.26}, "size_check_eV": 0.0}, {"atom": "O259", "which": "2.3 Å from the defect's centre", "place": "5.0 Å into the amorphous SiO₂ from interface 1", "bonds_angstrom": {"Si153": 1.569, "Si167": 1.756}, "bond_angles_degrees": [133], "iao_charge": -0.96, "O 1s shift, eV": {"HSE06": -0.97, "r²SCAN": -0.87, "PBEsol": -0.83}, "parts_of_PBEsol's_shift_eV": {"initial_state": -2.27, "final_state": 1.44}, "change_eV": {"HSE06": -2.74, "r²SCAN": -2.7, "PBEsol": -2.59}, "parts_of_PBEsol's_change_eV": {"initial_state": -2.31, "final_state": -0.28}, "size_check_eV": -0.01}], "near_atoms_angstrom": {"H268": [0.0, 0.0, 0.0], "Si167": [0.93, -1.15, 0.08], "O221": [-0.48, -2.17, -0.14], "O259": [2.26, -0.02, 0.3], "O136": [-1.54, 2.1, -0.04], "O215": [-2.55, -0.18, -0.99], "O199": [1.66, -1.79, -1.27], "O201": [1.35, -1.91, 1.55], "Si178": [-2.09, 1.35, -1.34], "O264": [1.16, 1.55, 2.12], "Si153": [2.4, 1.33, 1.08], "O242": [-1.05, 1.33, -2.56], "O232": [1.34, 2.02, -2.28], "O261": [2.48, 2.62, 0.02], "Si165": [-0.79, -3.67, 0.18], "Si189": [0.21, 1.82, -3.4], "Si183": [0.15, 2.47, 2.96], "O207": [1.01, 0.43, 8.02]}, "PBEsol's initial-state changes of the near atoms' lines, with no hole, eV": {"Si167 2p": -1.87, "O221 1s": -2.35, "O259 1s": -2.31, "O136 1s": -0.56, "O215 1s": -0.52, "O199 1s": -1.42, "O201 1s": -1.67, "Si178 2p": -0.41, "O264 1s": -0.72, "Si153 2p": -1.38, "O242 1s": -0.35, "O232 1s": -0.36, "O261 1s": -0.77, "Si165 2p": -1.4, "Si189 2p": -0.3, "Si183 2p": -0.58}}], "agreement_of_the_functionals_on_the_changes": {"margin": 0.1, "all methods": {"on_each_atom's_sign": {"agree": 6, "disagree": 0}, "on_each_pair's_order": {"agree": 14, "disagree": 0, "too_close_to_tell": 1}}, "r²SCAN against HSE06": {"on_each_atom's_sign": {"agree": 6, "disagree": 0}, "on_each_pair's_order": {"agree": 14, "disagree": 0, "too_close_to_tell": 1}, "mean_difference": 0.01, "mean_absolute_difference_as_percent_of_the_mean_size": 1.1, "mean_absolute_difference_in_changes_between_atoms_as_percent_of_their_mean_size": 1.0}, "PBEsol against HSE06": {"on_each_atom's_sign": {"agree": 6, "disagree": 0}, "on_each_pair's_order": {"agree": 14, "disagree": 0, "too_close_to_tell": 1}, "mean_difference": 0.00667, "mean_absolute_difference_as_percent_of_the_mean_size": 5.6, "mean_absolute_difference_in_changes_between_atoms_as_percent_of_their_mean_size": 5.8}}, "median minutes for one hole on 32 CPUs, with each functional starting from the last one's orbitals": {"PBEsol": 7.5, "r²SCAN": 8.3, "HSE06": 41.1}, "run_times": ["single points of the ground state in VASP, in PBEsol, then r²SCAN, then HSE06, 3 runs (267 to 268 atoms): 3,658 to 6,791 s each on 32 vCPUs (AMD EPYC, Intel Xeon).", "single points with a core hole in VASP, in PBEsol, then r²SCAN, then HSE06, 18 runs (267 to 268 atoms): 2,412 to 4,860 s each on 32 vCPUs (AMD EPYC, Intel Xeon)."]}